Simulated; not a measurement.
{"formula": "PdN2", "space_group": "Pa-3", "property": "electron–phonon coupling and superconductivity", "method": {"name": "An attempt at harmonic phonons and their coupling to the electrons by linear response in r²SCAN, without spin–orbit coupling", "program": "dft", "known_error": "In our tests on 39 superconductors it gave 0.3 to 5.5 times the measured transition temperature, and typically 1.3 times, on 20 its λ was typically 1.5 times the value inferred from experiment, and a few metals that hardly superconduct, or don't, got transitions of up to 12 K."}, "caution": "The crystal's structure or ground state is in some doubt; see the notes after the results.", "values": {"electron_phonon_coupling_lambda": null, "superconducting_temperature_K": null}, "structure": {"cell": {"a": 5.03}, "sites": [["Pd", "4a", 0, 0, 0], ["N", "8c", 0.4304, 0.4304, 0.4304]], "relaxed_in": "r²SCAN", "starting_structure": "a calculated one from the Materials Cloud three-dimensional crystals database, as copied in the data set Massive Atomic Diversity"}, "ground_state": {"method": "r²SCAN", "program": "dft", "energy_above_hull_meV_per_atom": 433, "magnetic_order": "none"}, "notes_on_the_results": {"notes": ["No value is given. On its mesh of k-points, and without spin–orbit coupling, r²SCAN gives it a gap of about 0.3 eV, so the linear response wasn't started. The crystal may be a semiconductor, or a semimetal whose small pockets that mesh misses.", "The remaining notes are on the crystal's structure and ground state.", "Another structure of this formula, one from the Materials Project in space group Immm, lies 69 meV per atom below the crystal.", "The ground state's bands, in r²SCAN, touch or overlap only slightly, and that functional can close a real gap."]}, "run_times": {"this_property": ["r²SCAN single point, 2 runs (12 atoms): 3 s (5×5×5 k-mesh) and 7 s (432 k-points) on 4 vCPUs.", "r²SCAN relaxation (12 atoms, 128 k-points, 5 steps): 7 s on 16 vCPUs (AMD EPYC).", "r²SCAN relaxation (12 atoms, 432 k-points, 5 steps): 13 s on 4 vCPUs (Intel Xeon 6975P-C).", "Together these used 3.4 vCPU-minutes."]}}